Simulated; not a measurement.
{"formula": "SrLa3Mn3CrO12", "space_group": "R3", "property": "Bader charges", "method": {"name": "r²SCAN+U (U = 1.7 eV on Mn and 1 eV on Cr), with Bader's analysis of the density", "program": "our DFT code", "known_error": "In our tests on over 100 crystals, our DFT code's and VASP's mean charges of an element differed by 0.01 e in the median, and by about 0.3 e at most, in perchlorates, where our DFT code's match a calculation with all the electrons."}, "notes": ["Sites are numbered by element in the order of the structure's list, and are given only where an element's atoms differ by 0.05 e or more.", "A Bader charge is not an oxidation state: in a salt it's usually smaller, and in an alloy it also counts how the atoms share the space.", "Our own script averages the atoms' charges, and gives any maximum of the density on a bond between two like atoms of a non-metal or metalloid to those atoms.", "The remaining notes are on the crystal's structure and ground state.", "In our tests on oxides, the gap in r²SCAN with a U missed measured ones by 0.5 eV on average, and was about as often too wide as too narrow.", "r²SCAN+U can choose the wrong magnetic order, or give one to a crystal that really has none."], "structure": {"cell": {"a": 5.517, "c": 26.697}, "sites": [["Sr", "3a", 0, 0, 0.0002], ["La", "3a", 0, 0, 0.252], ["La", "3a", 0, 0, 0.4993], ["La", "3a", 0, 0, 0.7481], ["Mn", "3a", 0, 0, 0.3752], ["Mn", "3a", 0, 0, 0.6252], ["Mn", "3a", 0, 0, 0.8744], ["Cr", "3a", 0, 0, 0.1249], ["O", "9b", 0.0033, 0.5577, 0.4999], ["O", "9b", 0.0103, 0.5451, 0.0012], ["O", "9b", 0.114, 0.3405, 0.085], ["O", "9b", 0.1169, 0.3399, 0.5806]], "relaxed_in": "r²SCAN+U (U = 1.7 eV on Mn and 1 eV on Cr)", "starting_structure": "a calculated one from the Alexandria database"}, "values": {"mean_charges_e": {"Sr": 1.62, "La": 2.16, "Mn": 1.86, "Cr": 1.86, "O": -1.3}, "charges_of_unlike_sites_e": {"Mn1": 1.93, "Mn2": 1.72, "Mn3": 1.94}, "mean_basin_volumes_Å3": {"Sr": 15.3, "La": 17.2, "Mn": 7.0, "Cr": 7.3, "O": 11.6}}, "ground_state": {"method": "r²SCAN+U", "program": "our DFT code", "energy_above_hull_meV_per_atom": 9, "magnetic_order": "ferrimagnetic"}, "run_times": {"this_property": ["Our DFT code, r²SCAN+U single point with Bader charges (20 atoms, 196 k-points, spin-polarised): 42 s on 16 vCPUs (AMD EPYC)."]}}